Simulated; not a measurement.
{"formula": "C18H20N2O4S2", "space_group": "P-1", "property": "spin–orbit splittings at the band edges", "method": {"name": "r²SCAN with spin–orbit coupling", "program": "dft", "known_error": "In our tests on 11 semiconductors with no atom heavier than tellurium, r²SCAN's split-off energies were typically 5% under the measured ones (in Carrier and Wei, arXiv:cond-mat/0403409), while its gaps are usually too narrow, and its spin splittings have had only one test against measurement (Sakano et al., arXiv:1205.3005)."}, "notes": ["The bands, and so the gap, were made self-consistent with spin–orbit coupling, with no atom moved.", "The crystal has an inversion, which with time reversal keeps every level twofold, so no band's spins are split.", "Coordinates of k are in the reciprocal axes of the conventional cell.", "The remaining notes are on the crystal's structure and ground state.", "In a crystal of molecules, the gap in r²SCAN+rVV10 was typically 35 to 45% narrower than by G₀W₀ in our tests."], "structure": {"cell": {"a": 6.837, "b": 7.888, "c": 8.526, "alpha": 90.67, "beta": 68.83, "gamma": 88.21}, "sites": [["C", "2i", 0.0276, 0.066, 0.1738], ["C", "2i", 0.0696, 0.18, 0.6568], ["C", "2i", 0.116, 0.057, 0.7555], ["C", "2i", 0.1165, 0.8192, 0.3741], ["C", "2i", 0.1711, 0.5016, 0.7315], ["C", "2i", 0.2181, 0.0653, 0.2001], ["C", "2i", 0.2593, 0.943, 0.3024], ["C", "2i", 0.3789, 0.1874, 0.1206], ["C", "2i", 0.4678, 0.5871, 0.0446], ["H", "2i", -0.0036, 0.1619, 0.0952], ["H", "2i", 0.0115, 0.5457, 0.7492], ["H", "2i", 0.1503, 0.7226, 0.4508], ["H", "2i", 0.1819, 0.4475, 0.8456], ["H", "2i", 0.2619, 0.0605, 0.7781], ["H", "2i", 0.2816, 0.6027, 0.6849], ["H", "2i", 0.3241, 0.6358, 0.0276], ["H", "2i", 0.4042, 0.943, 0.3266], ["H", "2i", 0.4321, 0.5718, 0.1793], ["H", "2i", 0.5212, 0.1752, 0.1522], ["O", "2i", 0.2177, 0.405, 0.4244], ["O", "2i", 0.4572, 0.2762, 0.5542], ["N", "2i", 0.3606, 0.2997, 0.0206], ["S", "2i", 0.2495, 0.3415, 0.5721]], "relaxed_in": "r²SCAN+rVV10", "starting_structure": "a measured one from the Crystallography Open Database"}, "values": {"r²SCAN_gap_without_the_coupling_eV": 3.17, "r²SCAN_gap_with_the_coupling_eV": 3.17, "valence_top_at": "zone-boundary point k = (0.5, 0, 0.5)", "conduction_bottom_at": "zone-boundary point k = (0, 0.5, −0.5)", "valence_spin_splitting_meV": 0, "valence_spin_splitting_coefficient_α_eV_Å": 0, "conduction_spin_splitting_meV": 0, "conduction_spin_splitting_coefficient_α_eV_Å": 0}, "ground_state": {"method": "r²SCAN+rVV10", "program": "dft", "energy_above_hull_meV_per_atom": 231, "magnetic_order": "none"}, "notes_on_the_results": {"notes": ["Without the coupling, neither edge is a threefold level that lies clear of the other bands, so no split-off energy is given.", "The remaining notes are on the crystal's structure and ground state.", "Its volume ends 7% smaller than in the measured structure from which it began. The calculation leaves out thermal and zero-point expansion."]}, "run_times": {"this_property": ["r²SCAN single point, 2 runs (46 atoms): 8 s (24 k-points) and 18 s (120 k-points) on 16 vCPUs.", "r²SCAN single point with band energies, 3 runs (46 atoms, 24 k-points): from 10 s (bands at 45 k-points) to 19 s (bands at 106 k-points) on 16 vCPUs (AMD EPYC), summing to 39 s.", "r²SCAN+SOC single point with band energies (46 atoms, 24 k-points, with a search for the band edges over many further k-points): 20 s on 16 vCPUs (AMD EPYC).", "Together these used 23 vCPU-minutes."]}}